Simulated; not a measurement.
{"formula": "InVSbF6", "space_group": "P3", "property": "refractive index and optical absorption", "method": {"name": "r²SCAN+U+rVV10 by independent particles, moved to HSE06's gap, without excitons, local fields, phonons or spin–orbit coupling", "program": "dft", "known_error": "We have no test on magnets, and in our tests on 54 other crystals with direct gaps over 1.2 eV, it missed the refractive index measured below the gap by 3% on average."}, "notes": ["In a magnet one shift for all transitions is crude, and those within an ion's own shell, which colour many such crystals, are missing. Local fields would lower the index and the absorption most for light polarised perpendicular to its layers. In our tests on four layered semiconductors, that index less the one within the layers was 0.2 to 0.6 too high, so a large birefringence may be half the real one, and a small one many times too small or of the wrong sign. If p, d or f levels of Sb form a band edge, spin–orbit coupling mixes them, which can brighten a weak or forbidden transition, though not one that parity forbids, and can shrink the spread between polarisations.", "The onsets share the error of HSE06's gap. In our tests on 44 magnetic insulators of 3d metals, HSE06 missed the measured gap, mostly an edge of absorption, by 0.7 eV on average, and was usually too wide.", "Coordinates of k are in the reciprocal axes of the conventional cell.", "The remaining notes are on the crystal's structure and ground state.", "In our tests on five chlorides and bromides, the gap in r²SCAN with a U was up to 1.5 eV too narrow. We have tested no fluoride, whose gap may be several eV too narrow.", "With spin–orbit coupling a gap in r²SCAN+U+rVV10 is usually too narrow, so it needn't be nearer the real one than the gap without.", "r²SCAN+U+rVV10 can choose the wrong magnetic order, or give one to a crystal that really has none."], "caution": "Some of these results are doubtful; see the notes after them.", "values": {"refractive_index_at_long_wavelengths": 1.8, "electronic_permittivity": 3.24, "refractive_index_at_589_nm": 1.86, "refractive_index_at_589_nm_by_polarisation": {"across c": 1.89, "along c": 1.8}, "birefringence_at_long_wavelengths": 0.076, "birefringence_at_589_nm": 0.096, "abbe_number": 15, "onset_of_direct_absorption_at_1_per_μm_eV": 3.0, "onset_above_band_gap_eV": 0.3, "onset_of_direct_absorption_at_10_per_μm_eV": 4.38, "direct_absorption_at_589_nm_per_μm": 0, "efficiency_of_an_ideal_solar_cell_0.5_μm_thick_by_direct_absorption_percent": 4.3}, "structure": {"cell": {"a": 5.854, "c": 4.896}, "sites": [["In", "1a", 0, 0, 0], ["V", "1b", "1/3", "2/3", 0.5442], ["Sb", "1c", "2/3", "1/3", 0.4582], ["F", "3d", 0.0687, 0.7336, 0.3378], ["F", "3d", 0.4564, 0.0412, 0.7321]], "relaxed_in": "r²SCAN+U+rVV10 (U = 1 eV on V)", "starting_structure": "a calculated one from the Alexandria database"}, "ground_state": {"method": "r²SCAN+U+rVV10", "program": "dft", "energy_above_hull_meV_per_atom": 248, "magnetic_order": "ferromagnetic", "kind_of_order_is_decided_in_this_method": false}, "notes_on_the_results": {"notes": ["Every transition is moved up by 0.89 eV, which makes the least direct gap 2.85 eV, as in HSE06. The band gap in HSE06 is 2.69 eV, and without phonons nothing is absorbed between the two.", "The transition across r²SCAN+U+rVV10's least direct gap, at a point near k = (0.33, 0.33, 0.02), is weak: its Kane energy 2|p|²/m is 0.15 eV, as a mean over polarisations (0.22 across c and 0.03 along c). That is summed over the 3 transitions within about 0.03 eV of the lowest. The first transition at that point whose mean Kane energy is 1 eV or more lies 1.33 eV higher.", "Some polarisation reaches 1 per μm at 2.94 eV, and at 3.20 eV all of them do, a spread of 0.26 eV. By axis, it is first reached at 2.94 eV across c and 3.20 eV along c.", "Up to 10 eV, the mean ε₂, smoothed, has peaks of 0.50 at 3.8 eV, 2.9 at 5.1 eV, 4.4 at 7.1 eV and 2.4 at 9.5 eV.", "Sunlight (AM1.5G) offers 4.1 mA/cm² above the band gap of 2.69 eV, of which a film 500 nm thick on a mirror, with no reflection at its front, absorbs 2.0 by direct transitions. With only the radiative loss of a perfect absorber with that gap, a film's efficiency would be 4.3%.", "Spin–orbit coupling, which is left out, narrows the band gap by an estimated 0.12 eV, and may move the onsets by as much. The Abbe number would be lower, with the edge so near to blue light.", "The remaining notes are on the crystal's structure and ground state.", "The magnetic order is undecided, since the lowest states are too close to rank with confidence.", "The gap depends on the order: in r²SCAN+U+rVV10 and on the same k-points, another state, with opposed spins and no net moment, has a gap that is 0.11 eV wider."]}, "run_times": {"this_property": ["HSE06 single point with band energies (9 atoms, 48 k-points, bands at 2 k-points, spin-polarised): 35 s on 16 vCPUs (AMD EPYC).", "r²SCAN+U+rVV10 single point with independent-particle optics, 2 runs (9 atoms, 392 k-points, spin-polarised): 36 s (1 k-point for the optics, 20 empty bands) and 3.8 min (36 empty bands) on 16 vCPUs (AMD EPYC).", "Together these used 79 vCPU-minutes."]}}